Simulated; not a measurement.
{"material": "amorphous SiO₂/largely crystalline HfO₂ with an oxide layer of 50% Ra and 50% Zr", "family": "dipole layers between amorphous silica and largely crystalline hafnia", "design": {"dopant": "Zr", "codopant": "Ra", "share": 50}, "added_cations_1e14_per_cm2": {"Ra": 3.63, "Zr": 3.63}, "method": "Learned potentials made this structure. NEP89 quenched the two films, and PET-MAD relaxed them, and then, with every mass set to 25 u, melted the middle of the stack at 5000 K, held it at 3200 K for 4.5 ps, cooled it to 1400 K in 9 ps and then to 100 K, and relaxed it. r²SCAN at 500 eV (PAW, Γ point, dipole correction) then relaxed it for up to 12 steps, towards 0.12 eV/Å. Atoms tagged 0 stayed where the potentials put them, and those tagged 2 moved as one body. The undoped stacks' and crystalline oxides' values were calculated beforehand in the DFT code, with the same PAW files. A threshold shift is the vacuum step of a blank, which is the same stack with a layer of HfO₂, less this stack's.", "check_against_measurements": "This method missed its check: for six elements, differences between mean shifts were 0.32 V off, where 0.25 was allowed and predicting no change gives 0.44. That supports a large change's direction, and not its size. The other quantities are unchecked. No measured shift was compared for Ra. No measured shift was compared for Zr.", "limits": "There is no silicon channel, gate metal or fixed charge, and the layer was put at the interface by hand. The potentials have no explicit long-range electrostatics. PET-MAD's energies favour large dipoles more than r²SCAN's do, so it probably exaggerates differences between layers. The slab's free faces can set its gap. The melt's height is fixed by an assumed volume for each oxide, which the added thickness mostly repeats.", "note": "This is one small glass. Its step scatters from glass to glass by 0.6 to 1.2 V, depending on the layer, so only the mean of many is a prediction. A state's shares are as the DFT code divides it among the atoms, and another division would give other shares.", "zero_of_the_shifts": "The blank only adds HfO₂ to HfO₂, which should shift nothing, yet its vacuum step lies 0.26 ± 0.05 V from that of the stack with no layer, for an unknown cause. So the zero of these shifts is unsure by about that much, and those from the blank were mostly more negative than the measured ones.", "threshold_shift_of_all_cells_V": {"mean": -0.737, "standard_error": 0.071, "cells": 128, "mean_from_the_stack_with_no_layer": -0.472}, "r2SCAN": {"vacuum_step_hafnia_less_silica_eV": -0.408, "slab_gap_eV": 3.853, "highest_filled_state_shares": {"O": 0.95, "Si": 0.0, "Hf": 0.04, "Ra": 0.0, "Zr": 0.0}, "lowest_empty_state_shares": {"O": 0.56, "Si": 0.01, "Hf": 0.38, "Ra": 0.05, "Zr": 0.01}, "threshold_shift_V": -0.046, "largest_force_left_eV_per_angstrom": 0.087, "dopants": {"Ra": {"effective_coordination_number": 6.13, "oxygen_bond_angstrom": 2.827, "share_of_its_oxygens_on_Si": 0.45, "share_of_its_oxygens_on_Hf": 0.6}, "Zr": {"effective_coordination_number": 4.67, "oxygen_bond_angstrom": 2.048, "share_of_its_oxygens_on_Si": 0.75, "share_of_its_oxygens_on_Hf": 0.12}}, "Si_O_Si_bridges": 40, "oxygens_on_one_Si": 16, "O_O_bonds": 0}, "structure_from_the_learned_potentials": {"cell_angstrom": [10.5, 10.5, 30.0], "elements": "O O Si Si Si O O O Si O O Si O O Si O Si O Si Si O O O O O Si O Si O O O O Si O Si Si O O Si O O O O Si O O O O O O Si O O Si O O O O O O Si O Si O Si Si O O O Si Si O O O O O O O Hf O O Hf O Hf O Hf Hf O Hf O Hf Hf O O Hf O O O Hf O O O O O O Hf O O Hf O O Hf O O Hf O Hf O Hf O Hf Hf Hf O Hf O Hf O O O Hf O O O O O O O O O Hf O O Hf O O O O O Ra Ra Zr Ra Zr O Zr O Zr O O O O O Ra", "tags": "11100011100110011011101000011110000000100010011110101111001111101011100022111121112122111221121122212221122111211111211112212211121212112211111211111111111111111111", "positions_angstrom": [[5.196, 9.724, 11.107], [9.856, 0.558, 10.766], [2.759, 0.888, 12.398], [5.177, 0.056, 6.974], [10.236, 8.836, 7.36], [8.065, 0.122, 8.673], [8.978, 0.183, 13.758], [3.319, 8.764, 9.505], [5.031, 9.484, 12.694], [1.141, 4.42, 7.753], [4.697, 5.555, 5.793], [3.143, 3.441, 13.867], [2.209, 3.265, 18.82], [2.021, 5.082, 5.389], [1.091, 3.98, 6.187], [3.126, 2.462, 12.56], [0.009, 6.284, 14.773], [6.965, 6.523, 6.937], [9.075, 10.011, 9.771], [4.592, 4.023, 9.347], [1.44, 6.652, 9.529], [5.476, 10.496, 8.537], [8.139, 6.729, 9.368], [4.266, 1.364, 6.575], [8.49, 2.088, 6.944], [3.159, 6.142, 5.919], [2.283, 10.496, 5.603], [4.876, 9.298, 9.564], [1.385, 8.498, 11.498], [1.108, 2.477, 9.934], [3.188, 4.781, 9.49], [9.384, 10.019, 6.564], [2.674, 8.983, 6.117], [4.204, 9.258, 6.694], [2.622, 1.268, 6.587], [8.585, 3.684, 6.6], [8.774, 4.814, 7.781], [2.877, 6.382, 7.506], [2.521, 1.722, 9.554], [6.706, 0.15, 6.368], [2.934, 7.616, 5.235], [1.292, 8.655, 6.948], [1.432, 0.365, 13.151], [8.154, 0.487, 7.095], [1.854, 2.555, 6.008], [8.091, 9.046, 10.612], [3.962, 2.5, 9.3], [0.862, 7.636, 14.379], [5.528, 4.172, 10.699], [9.471, 7.399, 7.167], [7.41, 0.531, 13.618], [7.084, 4.106, 6.01], [5.903, 8.048, 9.336], [10.226, 2.185, 10.745], [7.013, 1.686, 12.559], [3.949, 0.079, 13.196], [10.009, 3.853, 5.754], [5.543, 4.683, 8.157], [7.886, 4.551, 12.525], [6.727, 6.975, 11.592], [7.216, 7.73, 10.229], [1.534, 3.439, 14.292], [0.034, 3.561, 13.641], [2.164, 1.002, 8.147], [2.348, 7.731, 10.417], [2.068, 5.464, 8.57], [10.321, 5.213, 13.52], [2.762, 0.684, 10.782], [6.458, 9.74, 13.43], [8.352, 6.4, 7.799], [6.032, 5.204, 6.683], [10.206, 9.215, 8.94], [9.388, 3.312, 23.12], [1.883, 10.173, 22.502], [9.864, 3.291, 19.209], [2.578, 8.454, 17.537], [7.096, 1.044, 15.215], [3.279, 9.031, 20.89], [3.325, 8.573, 22.95], [0.11, 0.158, 19.063], [6.855, 6.216, 19.218], [6.344, 0.486, 17.041], [9.967, 8.656, 24.765], [5.875, 3.607, 21.846], [1.913, 1.578, 24.426], [3.094, 1.536, 22.764], [9.387, 1.208, 15.725], [5.022, 5.687, 21.908], [3.873, 2.088, 19.404], [4.142, 3.355, 22.916], [8.7, 1.393, 22.916], [1.552, 10.222, 20.466], [0.93, 8.409, 20.118], [6.824, 4.729, 23.661], [5.995, 10.472, 21.813], [5.178, 1.807, 17.807], [9.779, 7.006, 22.879], [7.226, 7.719, 24.691], [5.95, 6.593, 23.74], [2.319, 1.763, 20.892], [9.894, 10.148, 22.625], [1.518, 3.528, 22.627], [1.994, 8.624, 24.58], [6.775, 2.079, 22.705], [4.532, 8.04, 13.196], [0.64, 6.899, 24.34], [1.737, 6.788, 22.641], [8.937, 4.878, 17.527], [5.908, 7.167, 20.649], [2.339, 5.095, 20.929], [1.906, 5.003, 24.649], [3.345, 5.184, 18.984], [0.236, 2.326, 16.765], [7.615, 4.304, 21.103], [9.151, 1.341, 19.531], [4.199, 6.964, 19.475], [8.733, 5.216, 22.881], [5.267, 9.41, 17.271], [0.923, 3.368, 20.65], [10.468, 2.817, 12.215], [0.726, 6.565, 20.706], [3.037, 5.149, 22.941], [0.525, 3.361, 24.321], [3.974, 5.191, 17.153], [8.396, 8.516, 23.286], [9.909, 1.396, 24.608], [3.973, 8.911, 18.857], [10.1, 4.915, 21.222], [10.189, 1.798, 21.234], [7.393, 10.309, 23.284], [0.28, 4.202, 17.458], [9.93, 5.187, 24.661], [4.896, 1.546, 21.043], [5.41, 8.364, 22.503], [7.448, 6.952, 22.15], [5.854, 9.152, 20.091], [3.955, 6.739, 24.002], [4.321, 10.497, 23.188], [9.2, 7.931, 12.698], [9.428, 6.895, 19.784], [8.522, 5.206, 19.508], [4.72, 3.89, 19.846], [8.246, 0.883, 17.592], [0.701, 10.246, 24.214], [8.969, 6.646, 15.125], [3.68, 4.92, 13.418], [3.995, 2.838, 15.074], [6.184, 6.103, 14.063], [7.745, 0.661, 20.715], [6.138, 4.178, 16.066], [3.359, 7.119, 15.531], [7.273, 3.234, 11.35], [2.389, 0.82, 16.126], [0.213, 9.11, 13.042], [0.093, 10.211, 15.743], [8.021, 6.418, 13.296], [0.786, 5.601, 16.016], [4.87, 6.194, 12.356], [3.001, 0.245, 18.949], [8.846, 2.854, 10.204], [9.41, 2.918, 14.594], [3.466, 6.817, 11.173], [1.181, 5.653, 18.803], [10.313, 8.255, 17.615]]}, "structure_after_r2SCAN": {"cell_angstrom": [10.5, 10.5, 30.0], "elements": "O O Si Si Si O O O Si O O Si O O Si O Si O Si Si O O O O O Si O Si O O O O Si O Si Si O O Si O O O O Si O O O O O O Si O O Si O O O O O O Si O Si O Si Si O O O Si Si O O O O O O O Hf O O Hf O Hf O Hf Hf O Hf O Hf Hf O O Hf O O O Hf O O O O O O Hf O O Hf O O Hf O O Hf O Hf O Hf O Hf Hf Hf O Hf O Hf O O O Hf O O O O O O O O O Hf O O Hf O O O O O Ra Ra Zr Ra Zr O Zr O Zr O O O O O Ra", "tags": "11100011100110011011101000011110000000100010011110101111001111101011100022111121112122111221121122212221122111211111211112212211121212112211111211111111111111111111", "positions_angstrom": [[5.344, 9.792, 11.085], [9.904, 0.635, 10.681], [2.886, 0.856, 12.323], [5.177, 0.056, 6.974], [10.236, 8.836, 7.36], [8.065, 0.122, 8.673], [9.173, 0.207, 13.666], [3.417, 8.704, 9.559], [5.187, 9.495, 12.665], [1.141, 4.42, 7.753], [4.697, 5.555, 5.793], [3.37, 3.348, 13.755], [2.75, 3.077, 18.72], [2.021, 5.082, 5.389], [1.091, 3.98, 6.187], [3.358, 2.412, 12.414], [0.249, 6.204, 14.762], [6.965, 6.523, 6.937], [9.112, 10.049, 9.769], [4.618, 4.028, 9.361], [1.506, 6.639, 9.582], [5.476, 10.496, 8.537], [8.208, 6.746, 9.36], [4.266, 1.364, 6.575], [8.49, 2.088, 6.944], [3.159, 6.142, 5.919], [2.283, 10.496, 5.603], [4.945, 9.293, 9.588], [1.562, 8.457, 11.616], [1.224, 2.508, 9.934], [3.192, 4.74, 9.453], [9.384, 10.019, 6.564], [2.674, 8.983, 6.117], [4.204, 9.258, 6.694], [2.622, 1.268, 6.587], [8.585, 3.684, 6.6], [8.774, 4.814, 7.781], [2.877, 6.382, 7.506], [2.602, 1.708, 9.544], [6.706, 0.15, 6.368], [2.934, 7.616, 5.235], [1.292, 8.655, 6.948], [1.524, 0.452, 13.049], [8.154, 0.487, 7.095], [1.854, 2.555, 6.008], [8.181, 9.074, 10.65], [4.037, 2.489, 9.278], [1.102, 7.545, 14.407], [5.578, 4.221, 10.693], [9.471, 7.399, 7.167], [7.609, 0.579, 13.591], [7.084, 4.106, 6.01], [6.003, 8.068, 9.35], [10.304, 2.237, 10.68], [7.208, 1.763, 12.562], [4.032, 0.02, 13.17], [10.009, 3.853, 5.754], [5.543, 4.683, 8.157], [7.987, 4.589, 12.443], [6.911, 6.974, 11.591], [7.322, 7.76, 10.242], [1.761, 3.444, 14.104], [0.232, 3.559, 13.57], [2.164, 1.002, 8.147], [2.453, 7.678, 10.507], [2.068, 5.464, 8.57], [10.48, 5.2, 13.462], [2.872, 0.62, 10.708], [6.6, 9.829, 13.403], [8.352, 6.4, 7.799], [6.032, 5.204, 6.683], [10.206, 9.215, 8.94], [9.958, 3.137, 23.016], [2.452, 9.997, 22.397], [10.442, 3.086, 19.097], [3.09, 8.314, 17.462], [7.381, 1.052, 15.204], [3.848, 8.837, 20.794], [3.894, 8.398, 22.846], [0.679, -0.032, 18.962], [7.388, 6.028, 19.137], [6.861, 0.348, 17.023], [10.536, 8.481, 24.661], [6.43, 3.425, 21.725], [2.482, 1.402, 24.322], [3.663, 1.361, 22.659], [9.819, 1.112, 15.608], [5.586, 5.516, 21.818], [4.404, 1.928, 19.309], [4.712, 3.179, 22.812], [9.269, 1.218, 22.812], [2.119, 10.035, 20.363], [1.493, 8.225, 20.051], [7.393, 4.553, 23.557], [6.563, 10.303, 21.706], [5.686, 1.692, 17.704], [10.348, 6.831, 22.775], [7.795, 7.544, 24.587], [6.52, 6.417, 23.636], [2.87, 1.594, 20.802], [10.463, 9.972, 22.521], [2.087, 3.353, 22.523], [2.563, 8.449, 24.476], [7.347, 1.893, 22.57], [4.748, 8.023, 13.106], [1.209, 6.724, 24.236], [2.306, 6.613, 22.537], [9.466, 4.654, 17.456], [6.452, 7.006, 20.548], [2.886, 4.916, 20.828], [2.475, 4.828, 24.545], [3.885, 5.017, 18.884], [0.748, 2.133, 16.592], [8.171, 4.112, 20.996], [9.729, 1.149, 19.426], [4.749, 6.788, 19.375], [9.302, 5.041, 22.777], [5.787, 9.274, 17.164], [1.475, 3.188, 20.547], [10.512, 2.859, 12.145], [1.279, 6.38, 20.599], [3.606, 4.974, 22.837], [1.094, 3.186, 24.217], [4.417, 4.998, 17.05], [8.965, 8.34, 23.182], [10.478, 1.22, 24.504], [4.51, 8.729, 18.723], [10.65, 4.734, 21.118], [10.739, 1.612, 21.134], [7.962, 10.134, 23.18], [0.813, 4.014, 17.348], [10.499, 5.011, 24.557], [5.45, 1.369, 20.938], [5.979, 8.189, 22.399], [8.017, 6.781, 22.044], [6.427, 8.982, 19.981], [4.524, 6.564, 23.897], [4.89, 10.322, 23.084], [9.345, 8.006, 12.831], [9.982, 6.714, 19.674], [9.055, 5.04, 19.402], [5.246, 3.722, 19.771], [8.808, 0.693, 17.474], [1.27, 10.07, 24.11], [9.212, 6.548, 15.166], [4.004, 4.803, 13.372], [4.171, 2.677, 14.957], [6.396, 6.148, 14.056], [8.31, 0.455, 20.582], [6.456, 3.989, 15.8], [3.691, 6.896, 15.416], [7.386, 3.269, 11.282], [2.911, 0.584, 16.061], [0.393, 9.146, 13.246], [0.441, 10.033, 15.386], [8.231, 6.433, 13.332], [1.112, 5.462, 15.913], [5.085, 6.15, 12.296], [3.576, 0.068, 18.875], [8.951, 2.936, 10.105], [9.689, 2.892, 14.6], [3.603, 6.718, 11.171], [1.726, 5.464, 18.692], [10.825, 8.089, 17.542]]}, "run_times": ["melt and quench of 2 cells with the learned potential PET-MAD, 64 runs (164 atoms): 1,951 to 5,797 s each on 4 vCPUs (AMD EPYC, Intel Xeon).", "r²SCAN relaxation, 128 runs (164 atoms): 260 to 1,866 s each on 16 vCPUs (AMD EPYC, Intel Xeon).", "HSE06 single point, 4 runs (164 atoms): 632 to 1,075 s each on 16 vCPUs (AMD EPYC, Intel Xeon)."]}